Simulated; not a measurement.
{"formula": "RbMnScTe3", "space_group": "Cmcm", "property": "band gap", "method": {"name": "HSE06, without phonons or spin–orbit coupling, but for the values that name the coupling", "program": "dft", "known_error": "In our tests on eight chalcogenides of divalent manganese, HSE06 missed the measured gap by 0.3 eV on average, and was about 1 eV too narrow in the one oxide."}, "notes": ["Whether the gap is direct is judged in the zone of the magnetic cell, which is twice as large as the crystal's primitive cell and folds its bands.", "That is with the moments along c, and is only an estimate, since a magnet's band edges may be other states in the two methods.", "The remaining notes are on the crystal's structure and ground state.", "r²SCAN+rVV10 can choose the wrong magnetic order, or give one to a crystal that really has none."], "caution": "The crystal's structure or ground state is in some doubt; see the notes after the results.", "values": {"band_gap_eV": 1.88, "gap_type": "indirect, but nearly direct", "least_direct_gap_eV": 1.89, "band_gap_with_spin_orbit_eV": 1.72}, "structure": {"cell": {"a": 4.269, "b": 16.026, "c": 11.262}, "sites": [["Rb", "4c", 0, 0.2513, 0.25], ["Mn", "4c", 0, 0.5384, 0.25], ["Sc", "4a", 0, 0, 0], ["Te", "4c", 0, 0.9354, 0.25], ["Te", "8f", 0, 0.376, 0.5475]], "relaxed_in": "r²SCAN+rVV10", "starting_structure": "a calculated one from the Alexandria database"}, "ground_state": {"method": "r²SCAN+rVV10", "program": "dft", "energy_above_hull_meV_per_atom": 0, "band_gap_eV": 1.33, "band_gap_with_spin_orbit_eV": 1.17, "magnetic_order": "antiferromagnetic"}, "notes_on_the_results": {"notes": ["The gap with spin–orbit coupling is HSE06's, less the 0.16 eV that the coupling takes from the gap in r²SCAN+rVV10 on this structure.", "The remaining notes are on the crystal's structure and ground state.", "The ground state's band edges weren't searched for again with spin–orbit coupling, so its gap with that may be too wide."]}, "run_times": {"this_property": ["HSE06 single point with band energies (24 atoms, 8 k-points, bands at 4 k-points, spin-polarised): 84 s on 32 vCPUs (Intel Xeon)."]}}